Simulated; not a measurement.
{"formula": "ZnSe", "space_group": "P6_3mc", "property": "band gap", "method": {"name": "HSE06, without phonons or spin–orbit coupling, but for the values that name the coupling", "program": "dft", "known_error": "In our tests on 150 semiconductors to which it gave 1 to 4 eV, HSE06 missed the measured gap by 0.3 eV on average, and was up to about 1 eV too narrow in ionic ones."}, "notes": ["The change that spin–orbit coupling makes to the gap is from HSE06 made self-consistent with it.", "In our tests on 16 gaps under 4 eV, HSE06 with the coupling was 0.2 eV narrower than measured on average, and it can be 1 eV narrower in an ionic crystal.", "The remaining notes are on the crystal's structure and ground state.", "A crystal with this formula and space group has been made, but this one began from another, predicted structure, and needn't have the same arrangement of atoms."], "values": {"band_gap_eV": 2.43, "gap_type": "direct", "valence_top_at": "Γ", "conduction_bottom_at": "Γ", "least_direct_gap_eV": 2.43, "band_gap_with_spin_orbit_eV": 2.29, "least_direct_gap_with_spin_orbit_eV": 2.29}, "measured": ["Measured on ZnSe (F-43m): band gap 2.58 eV (298 K).", "Measured on ZnSe (zincblende, F-43m): band gap 2.67 eV.", "Measured on ZnSe (phase not stated): band gap 2.7 eV (300 K, direct; zincblende and wurtzite not distinguished).", "Measured on ZnSe (sphalerite, F-43m): band gap 2.58 eV (at Γ).", "Measured on ZnSe (F-43m): band gap 2.82 eV.", "Measured on ZnSe (F-43m): band gap 2.8 eV (bulk)."], "structure": {"cell": {"a": 4.005, "c": 26.191}, "sites": [["Zn", "2a", 0, 0, 0], ["Zn", "2b", "1/3", "2/3", 0.1249], ["Zn", "2b", "1/3", "2/3", 0.3752], ["Zn", "2b", "1/3", "2/3", 0.75], ["Se", "2a", 0, 0, 0.0937], ["Se", "2b", "1/3", "2/3", 0.2185], ["Se", "2b", "1/3", "2/3", 0.4688], ["Se", "2b", "1/3", "2/3", 0.8439]], "relaxed_in": "r²SCAN", "starting_structure": "a guess, made by putting other elements into another crystal's structure, and relaxing or resizing it with learned potentials"}, "ground_state": {"method": "r²SCAN", "program": "dft", "energy_above_hull_meV_per_atom": 0, "band_gap_eV": 1.88, "magnetic_order": "none"}, "run_times": {"this_property": ["HSE06 single point with band energies, 2 runs (16 atoms, bands at 1 k-point): 25 s (25 k-points) and 32 s (36 k-points) on 16 vCPUs (AMD EPYC).", "r²SCAN+SOC single point with band energies (16 atoms, 25 k-points, with a search for the band edges over many further k-points): 13 s on 16 vCPUs (AMD EPYC).", "HSE06+SOC single point (16 atoms, 25 k-points): 85 s on 32 vCPUs (AMD EPYC).", "Together these used 64 vCPU-minutes."]}}